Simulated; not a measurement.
{"subject": "a clean grain boundary", "material": "SnO2 (rutile)", "boundary": "(331)[1-10] symmetric tilt boundary", "method": "Plane-wave PAW DFT in our DFT code, at 0 K, without vibrations or spin–orbit coupling. The cell is a periodic bicrystal of 174 atoms, with two equivalent boundaries about 16 Å apart. r²SCAN relaxed its atoms (to 0.01 eV/Å, from a shaken start in place of the program's test for saddles) and its third vector, with the other two held at r²SCAN's bulk lattice. The boundary's energy is the bicrystal's excess over the perfect crystal, on the same k-points in the plane. The work of separation is the energy to part one boundary into two faces in 2 times its repeat (as those in its own had no gap), so it has no plastic work and no larger reconstruction. The faces are as the cut leaves them, and may keep part of the boundary. r²SCAN relaxed the faces on a coarser mesh, and their energy is on one as fine as the bicrystal's. The values in HSE06 and PBEsol are single points on r²SCAN's structures, scaled evenly to each method's own bulk volume. The bicrystal's mesh has 6 k-points (5 in HSE06), a Gaussian smearing of 0.01 eV is extrapolated to none, and the smooth cutoff's middle is 540 eV in r²SCAN, 510 eV in HSE06 and 510 eV in PBEsol. The search for lower electronic states was on for these energies.", "search": "Potentials only proposed the structures. 5,934 trials, many with annealing, varied the grains' slide and the boundary's number of atoms, in one coincidence cell alone, at the crystal's own composition. Most ran on the learned potential NEP89, and the learned potential PET-MAD ranked the best. The first two searches, which were independent, did not end on the same energy. r²SCAN relaxed 4 candidates, and this is the lowest that ended soundly, or the simplest within 0.003 J/m² plus 0.7% of it. The cut is the weakest that the potential found among 119 flat and wavy ones, with the two weakest compared in r²SCAN.", "lab_check": "Too few measurements could be compared to pass or fail our energies of oxides' boundaries. The mean error of r²SCAN was 0.83 J/m² for 2 loosely measured polycrystals, MgO and Al₂O₃ (45% of their size). Two or three ordered boundaries stood for each.", "our_tests": "These are of samples from all our crystals. Of 62 boundaries searched again, about three times as long and from other seeds, 4 fell by 3 to 5% in energy and no other by over 1%. In 30, grains 1.7 times as thick changed the energy by 1.3% on average (at most 6.5%), and the excess volume by 0.03 Å (10% of its mean). Relaxing 13 again, with no symmetry and the program's own tolerances and test for saddles, left 12 within 0.5%, while one grain of the other transformed. On six, VASP's r²SCAN was within 3% of our DFT code's in the work of separation, and in the energy within 4%, or 0.003 J/m² for a twin of 0.02.", "doubts": ["Its work of separation is an upper bound, as a larger repeat or a further search may find a weaker cut.", "Some of these results are doubtful; see the notes after them."], "geometry": {"relation": "The upper grain is the lower one turned by 180° about the boundary's normal.", "disorientation_deg": 39, "lower_grain's_directions": {"x": "[1-10]", "y": "[11-6]"}, "r²SCAN_lattice_constants_A": [4.76, 4.76, 3.201], "in_series": ["symmetric tilt about [1-10], at 141° (the tilt angle, which is 0° on (001))", "twins by 180° about the boundary's normal"]}, "boundary_energy_J_m2": {"r²SCAN": 1.858, "HSE06": 1.804, "PBEsol": 1.672}, "work_of_separation_J_m2": {"r²SCAN": 1.77, "HSE06": 1.55, "PBEsol": 1.53}, "agreement": "The methods agree on the sign of the boundary's energy, and span 10% of r²SCAN's value. The methods agree on the sign of the work of separation, and span 14% of r²SCAN's value.", "r²SCAN_plain_faces": {"about": "r²SCAN relaxed the perfect crystal's slab, 14 Å thick or more and in its smallest repeat, at the flat cut on this plane that the potential found weakest. Where the grains' planes differ, it's the mean of their two slabs. Those faces may be polar, and then lie far above the reconstructed ones that a real crystal would have. The work to those faces is the work of that cleaving less the boundary's energy.", "work_of_cleaving_the_perfect_crystal_J_m2": 3.75, "work_of_separation_to_those_faces_J_m2": 1.89}, "r²SCAN_form": {"about": "A bond joins unlike atoms within 2.58 Å, so any between like atoms go uncounted. An atom is disturbed if its nearest shells, of twelve or more atoms, lie, as a root mean square, over a tenth of the shortest bond from their places in either grain. A hole's radius is the distance from its middle to the nearest nucleus. Counts are for one boundary.", "excess_volume_A3_per_A2": 0.56, "repeat_in_coincidence_cells": 1, "repeat's_area_A2": 68.5, "the_boundary's_plane_is": "no mirror or glide plane", "disturbed_atoms_per_nm2": 56.9, "net_bonds_missing_per_nm2": 5.8, "bonds_cut_in_separation_per_nm2": 11.0, "shortest_distances_A": {"bicrystal": {"O–O": 2.54, "O–Sn": 1.92, "Sn–Sn": 3.09}, "bulk": {"O–O": 2.61, "O–Sn": 2.06, "Sn–Sn": 3.2}}, "roomiest_hole's_radius_A": {"bicrystal": 2.38, "bulk": 1.9}}, "r²SCAN_sites": {"about": "The 12 most disturbed of the boundary's unlike sites, and then the bulk's.", "columns": ["element", "height_over_the_boundary_A", "in_each_repeat", "bonds", "shortest_bond_A", "mean_bond_A", "voronoi_volume_A3", "bader_charge_e"], "rows": [["Sn", 0.58, 1, 5, 1.92, 2.04, 10.5, 2.49], ["O", 0.28, 1, 2, 1.98, 2.0, 15.9, -1.29], ["O", 1.13, 1, 3, 2.04, 2.08, 14.2, -1.3], ["O", -0.17, 1, 2, 1.92, 1.94, 16.8, -1.21], ["O", 0.26, 1, 2, 1.96, 1.97, 19.2, -1.23], ["O", 0.07, 1, 3, 2.01, 2.07, 15.7, -1.3], ["O", -0.79, 1, 3, 2.05, 2.1, 14.8, -1.3], ["O", 0.54, 1, 3, 2.07, 2.08, 15.4, -1.28], ["O", 1.45, 1, 3, 2.04, 2.11, 15.3, -1.26], ["Sn", -0.81, 1, 5, 1.99, 2.06, 10.6, 2.56], ["O", -1.6, 1, 3, 2.07, 2.1, 14.4, -1.3], ["Sn", 0.45, 1, 6, 1.97, 2.1, 9.6, 2.58], ["Sn", "bulk", null, 6, 2.06, 2.06, 9.0, 2.63], ["O", "bulk", null, 3, 2.06, 2.06, 13.6, -1.31]]}, "band_edges_eV": {"about": "The bicrystal's levels are of its sampled k-points alone, which can miss their extremes by tenths of an eV, and a level within about 0.05 eV of an edge can't be told from it. The grains' edges are the perfect crystal's, aligned by the potentials at the atoms in their middles, and where the grains differ, the edge nearer to midgap is taken, and their offset alone narrows the cell's gap. A level beyond its edge, or a gap wider than the crystal's, comes from that sampling or the thin grains, and means only that no level was found in the gap there.", "r²SCAN": {"gap": 1.26, "the_perfect_crystal's_gap": 1.78, "highest_filled_level_over_the_valence_edge": 0.26, "lowest_empty_level_over_the_conduction_edge": -0.01, "upper_grain's_edges_over_the_lower's": -0.24}, "HSE06": {"gap": 2.35, "the_perfect_crystal's_gap": 2.93, "highest_filled_level_over_the_valence_edge": 0.31, "lowest_empty_level_over_the_conduction_edge": -0.01, "upper_grain's_edges_over_the_lower's": -0.26}, "PBEsol": {"gap": 0.57, "the_perfect_crystal's_gap": 0.92, "highest_filled_level_over_the_valence_edge": 0.18, "lowest_empty_level_over_the_conduction_edge": 0.04, "upper_grain's_edges_over_the_lower's": -0.22}}, "r²SCAN_other_forms": [{"repeat_in_coincidence_cells": 1, "boundary_energy_J_m2": 1.868, "excess_volume_A3_per_A2": 0.59}, {"repeat_in_coincidence_cells": 1, "boundary_energy_J_m2": 2.116, "excess_volume_A3_per_A2": 0.34}], "r²SCAN_structure": {"about": "The relaxed bicrystal, in Cartesian Å. One boundary lies at z = 15.92, and the other at about -1.", "cell": [[6.731, 0.0, 0.0], [3.366, 10.175, 0.0], [2.605, -0.617, 31.831]], "atoms": ["O 1.33 2.42 0.14", "Sn 4.74 5.63 0.16", "Sn 1.62 4.45 0.78", "O 6.29 4.47 0.81", "O 5.17 9.71 0.95", "O 3.68 4.22 1.07", "Sn 5.12 2.82 1.39", "O 8.50 6.31 1.44", "O 6.34 1.21 1.86", "Sn 1.69 1.39 1.88", "O 3.74 1.33 1.88", "O 4.94 6.57 2.04", "Sn 8.35 10.05 2.52", "O 1.58 3.30 2.56", "Sn 5.03 8.51 2.70", "O 9.70 8.55 2.73", "O 7.09 8.50 2.76", "Sn 8.43 6.95 3.29", "O 5.13 3.51 3.30", "O 1.69 0.22 3.55", "Sn 5.04 5.50 3.87", "O 7.09 5.51 3.95", "O 3.00 5.47 3.98", "O 5.03 0.55 4.38", "Sn 8.39 3.98 4.48", "O 5.03 7.46 4.52", "O 2.99 2.46 4.98", "O 7.11 2.44 5.02", "Sn 5.05 2.49 5.09", "O 8.42 7.70 5.27", "Sn 1.69 0.95 5.51", "O 5.05 4.44 5.70", "O 6.36 9.62 6.03", "O 3.74 9.62 6.04", "Sn 8.42 9.62 6.10", "O 8.41 4.63 6.42", "Sn 5.05 8.09 6.49", "O 5.04 1.39 6.82", "Sn 8.41 6.59 7.04", "O 6.35 6.60 7.06", "O 3.74 6.60 7.07", "O 1.69 1.66 7.45", "Sn 5.05 5.09 7.63", "O 8.40 8.52 7.81", "O 6.35 3.57 8.19", "O 3.74 3.58 8.20", "Sn 8.41 3.58 8.22", "O 5.06 8.79 8.44", "Sn 5.05 2.08 8.77", "O 8.42 5.54 8.84", "Sn 1.68 0.56 9.16", "O 6.35 0.55 9.22", "O 3.74 0.56 9.23", "O 5.05 5.74 9.56", "Sn 8.41 9.23 9.75", "O 8.40 2.48 9.99", "Sn 5.05 7.68 10.17", "O 9.72 7.73 10.24", "O 7.11 7.72 10.28", "O 5.06 2.72 10.74", "Sn 8.44 6.20 10.78", "O 5.06 9.63 10.88", "O 7.10 4.70 11.28", "O 3.01 4.67 11.31", "Sn 5.06 4.68 11.39", "O 5.04 -0.22 11.71", "O 4.97 6.67 11.96", "Sn 8.40 3.22 11.97", "O 3.00 1.68 12.51", "O 7.13 1.63 12.53", "Sn 5.07 1.67 12.56", "O 8.52 6.88 12.70", "Sn 1.74 0.13 12.74", "O 5.16 3.61 13.22", "O 6.35 8.84 13.38", "Sn 8.41 8.78 13.39", "O 10.48 8.97 13.40", "O 8.33 3.87 13.82", "Sn 4.97 7.35 13.87", "O 6.41 5.96 14.19", "O 4.93 0.46 14.31", "O 3.80 5.70 14.45", "Sn 8.48 5.72 14.48", "Sn 5.36 4.54 15.10", "O 8.77 7.75 15.12", "O 4.98 7.95 15.74", "O 4.90 2.80 15.98", "O 2.64 0.84 16.18", "O 7.67 5.06 16.20", "Sn 4.60 0.73 16.36", "O 6.69 0.54 16.46", "Sn 10.09 8.64 16.49", "O 4.82 5.23 17.05", "Sn 8.09 1.82 17.29", "O 8.28 9.01 17.37", "O 9.36 3.39 17.78", "O 6.77 3.24 17.95", "Sn 4.69 3.40 17.96", "Sn 8.01 4.92 18.14", "O 4.48 8.43 18.19", "O 4.59 1.45 18.37", "O 9.35 6.51 18.49", "O 6.76 6.51 18.70", "Sn 4.71 6.46 18.72", "O 8.08 1.13 19.17", "Sn 8.05 8.01 19.21", "O 4.66 4.59 19.59", "O 6.70 9.43 19.84", "O 9.32 9.46 19.96", "Sn 11.38 9.41 19.98", "O 8.06 4.31 20.15", "Sn 4.63 0.80 20.35", "O 4.67 7.45 20.56", "O 5.96 2.33 20.84", "Sn 8.02 2.35 20.85", "O 3.36 2.34 20.86", "O 8.06 7.27 21.18", "Sn 4.67 3.81 21.50", "O 8.04 0.42 21.64", "Sn 8.04 5.35 21.93", "O 5.99 5.31 22.02", "O 10.09 5.31 22.03", "O 4.64 0.17 22.32", "Sn 4.68 6.83 22.52", "O 8.02 3.39 22.62", "Sn 8.04 8.38 22.94", "O 10.10 8.37 22.97", "O 5.98 8.37 22.98", "O 4.67 3.10 23.41", "Sn 8.03 -0.31 23.55", "O 8.03 6.45 23.68", "O 6.72 1.19 24.11", "O 2.60 1.19 24.12", "Sn 4.66 1.18 24.15", "O 4.68 6.17 24.47", "Sn 8.02 2.73 24.57", "O 8.06 9.39 24.77", "O 9.34 4.24 25.06", "O 6.72 4.24 25.08", "Sn 4.66 4.21 25.17", "O 11.39 9.14 25.45", "Sn 8.03 5.74 25.59", "O 4.64 2.29 25.91", "O 9.35 7.22 26.23", "Sn 11.41 7.21 26.25", "O 6.74 7.23 26.25", "O 8.03 2.11 26.53", "Sn 8.07 8.76 26.74", "O 4.64 5.25 26.94", "Sn 8.06 0.15 27.12", "O 3.38 0.10 27.13", "O 6.00 0.12 27.25", "O 8.04 4.97 27.50", "Sn 4.65 1.55 27.88", "O 11.35 8.43 27.92", "Sn 7.99 3.10 28.37", "O 5.95 3.05 28.39", "O 10.08 3.05 28.60", "O 8.11 8.11 28.72", "O 8.22 1.13 28.90", "Sn 4.69 4.64 28.95", "Sn 8.02 6.16 29.13", "O 5.93 6.32 29.14", "O 10.07 6.17 29.31", "O 4.42 0.54 29.72", "Sn 11.34 7.74 29.80", "O 7.88 4.33 30.04", "Sn 9.35 0.91 30.60", "O 6.01 9.01 30.64", "Sn 8.10 8.83 30.73", "O 5.03 4.50 30.89", "O 10.06 8.72 30.91", "O 7.80 6.76 31.11", "O 7.72 1.61 31.35"]}, "notes_on_the_results": {"doubts": ["Few or none of the search's random starts led straight to this form, so a lower one may well exist.", "Its faces are lower in a repeat twice as long, in which polar ones can be neutral, and the work is to those. "]}, "run_times": ["search for the boundary's low forms, on the learned potential NEP89 (in LAMMPS) and the learned potential PET-MAD, 4 runs: 1,824 to 2,369 s each on 16 vCPUs (AMD EPYC, Intel Xeon).", "r²SCAN relaxation of the bulk, in our DFT code (6 atoms): 7 s on 16 vCPUs (AMD EPYC).", "r²SCAN relaxation of one form of the boundary, with single points of it and of the perfect crystal, in our DFT code, 4 runs (162 to 180 atoms): 194 to 986 s each on 16 vCPUs (Intel Xeon).", "r²SCAN single points of the bicrystal and the perfect crystal, in our DFT code (174 atoms): 119 s on 32 vCPUs (AMD EPYC).", "search for the weakest cut, on the learned potential PET-MAD, 2 runs (174 to 348 atoms): 208 to 594 s each on 16 vCPUs (AMD EPYC).", "r²SCAN relaxation and single point of the cleaved cell, in our DFT code, 2 runs (174 atoms): 421 to 4,971 s each on 32 vCPUs (AMD EPYC, Intel Xeon).", "r²SCAN relaxation and single point of the cleaved cell, in our DFT code, 3 runs (84 to 348 atoms): 59 to 72 s each on one H100.", "HSE06 relaxation of the bulk, in our DFT code (6 atoms): 44 s on 16 vCPUs (AMD EPYC).", "HSE06 single points of the bicrystal and the perfect crystal, in our DFT code (174 atoms): 96 s on one H100.", "HSE06 single point of the cleaved cell, in our DFT code (348 atoms): 232 s on one H100.", "PBEsol relaxation of the bulk, in our DFT code (6 atoms): 8 s on 16 vCPUs (AMD EPYC).", "PBEsol single points of the bicrystal and the perfect crystal, in our DFT code (174 atoms): 18 s on one H100.", "PBEsol single point of the cleaved cell, in our DFT code (348 atoms): 40 s on one H100.", "r²SCAN single points of the bicrystal and the perfect crystal, in our DFT code, 2 runs (162 to 174 atoms): 15 to 22 s each on one H100.", "search for the perfect crystal's weakest flat cut, on the learned potential PET-MAD (84 atoms): 40 s on 8 vCPUs (AMD EPYC)."]}